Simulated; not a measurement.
{"formula": "Y12Co6Te", "space_group": "Im-3", "property": "Bader charges", "method": {"name": "r²SCAN, with Bader's analysis of the density", "program": "our DFT code", "known_error": "In our tests on over 100 crystals, our DFT code's and VASP's mean charges of an element differed by 0.01 e in the median, and by about 0.3 e at most, in perchlorates, where our DFT code's match a calculation with all the electrons."}, "notes": ["A Bader charge is not an oxidation state: in a salt it's usually smaller, and in an alloy it also counts how the atoms share the space.", "Our own script averages the atoms' charges, and gives any maximum of the density on a bond between two like atoms of a non-metal or metalloid to those atoms.", "Electrons between the atoms, as in an electride, count as an atom's unless the density has a maximum there.", "The values leave out spin–orbit coupling.", "The remaining notes are on the crystal's structure and ground state.", "r²SCAN can give a metal moments that are too large, or that the real one lacks, and can choose the wrong order."], "caution": "Some of these results are doubtful; see the notes after them.", "values": {"mean_charges_e": {"Y": null, "Co": -1.91, "Te": -1.72}, "mean_basin_volumes_Å3": {"Y": 20.4, "Co": 26.5, "Te": 45.5}, "electrons_outside_the_atoms_per_formula_unit": null}, "structure": {"cell": {"a": 9.754}, "sites": [["Y", "24g", 0, 0.1959, 0.306], ["Co", "12e", 0.1109, 0, 0.5], ["Te", "2a", 0, 0, 0]], "relaxed_in": "r²SCAN", "starting_structure": "a calculated one from the Alexandria database"}, "ground_state": {"method": "r²SCAN", "program": "our DFT code", "energy_above_hull_meV_per_atom": 31, "magnetic_order": "ferromagnetic"}, "notes_on_the_results": {"notes": ["The density has maxima away from the nuclei, whose 1.38 electrons per formula unit belong to no atom.", "Some are so faint that a small change of the density could remove them. Y has +1.21 e with them and about +1.10 without, so its charge is not settled.", "The basins leave out 3% of the cell, where the density is under 0.001 electrons per bohr³ or belongs to no atom."]}, "run_times": {"this_property": ["Our DFT code, r²SCAN single point with Bader charges (19 atoms, 6×6×6 k-mesh, spin-polarised): 79 s on 16 vCPUs (Intel Xeon)."]}}